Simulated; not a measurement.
{"what": "the O 1s and W 4f XPS lines at a defect", "defect": "interstitial O", "place": "3.0 Å inside the electrode from interface 1", "stack": "orthorhombic Hf₀.₅Zr₀.₅O₂ between W(001) electrodes with 6.0 more O per nm²", "series": ["XPS lines: Interstitial O, in a stack of orthorhombic Hf₀.₅Zr₀.₅O₂ between W(001) electrodes with 6.0 more O per nm², by its depth", "XPS lines: Interstitial O inside the electrode, for orthorhombic Hf₀.₅Zr₀.₅O₂ between electrodes, by the electrode"], "model": "The clean cell has 274 atoms and an area of 133 Å², with sides of 11.4 and 11.7 Å. It repeats the electrode and the oxide with no vacuum, so it's a shorted capacitor with two interfaces, whose outer planes of metal are 18.6 Å apart. The electrode is 6 atomic planes of bcc W(001). It's strained by +3.0% and −1.2% in the plane, to fit the oxide, which has r²SCAN's lattice. The oxide has 8 O atoms beyond its formula for each interface. Its interior is polarised across the layers, from interface 2 towards interface 1, and its planes of Hf and Zr alternate. From interface 1 to 2, its planes of 10 cations have 18, 20, 20, 20, 20, 20 and 18 O atoms before, between and after them. The learned potential PET-MAD annealed its faces from 2200 K, with springs that kept the electrode whole and the layers from mixing. r²SCAN took the lowest of 3 such stacks, tried 14 local disturbances on it (none of the last round lowered it by over 0.06 eV), and relaxed its atoms and period. It is one model, and a real interface has many structures. ", "method": "XPS binding energies by ΔSCF in VASP 6.6.1, with plane waves to 420 eV and PAW potentials, in the meta-GGA r²SCAN, the meta-GGA LAK and the GGA PBEsol, each self-consistent. A binding energy is the total energy with one core electron taken from one atom, less the ground state's, with the atoms held. The valence electrons relax about the hole. The hole is spherical and has no spin, and the other core electrons are frozen, so there are no multiplets, spin–orbit splittings, satellites or widths. The structures were relaxed beforehand in our DFT code's r²SCAN. The runs have the one k-point (¼, ¼, 0), 0.2 eV of Gaussian smearing and no spin. The electron goes to the Fermi level, so the cell stays neutral. The hole's periodic images are removed by this study's own model of a Gaussian charge between grounded plates, with the oxide's calculated optical permittivity. The metal's electrons screen the hole, partly on its own atom, whose gain is counted in the bands within about 1 eV of the Fermi level. Holes are made only in the metal and within about 5.5 Å of it, since in so small a cell a further one and its images can pull the oxide's conduction band down to the Fermi level. The defect has the lowest form that a search found near its site, from starts that were built by rule or proposed by learned potentials. It's named as it was built, and its bonds show what it became. Only a few of the added and near atoms have a hole. Most near ones were picked for a bond to an added atom or for the largest change of their potential in our DFT code, so they aren't typical. The Fermi level sets its charge. Its own images are removed by that model too, with the static permittivity and a charge that is fitted to the far atoms' levels. The PAW files are Hf_sv_GW, O, W_sv_GW and Zr_sv. Where mixing didn't settle, a run went on by direct minimisation, and any error from FEXCP is that first try's.", "known_errors": "Against measurements, this study's HSE06 values (r²SCAN's at metals) were off on average by 0.32 eV (28.4%) in 55 shifts of atoms at interfaces or defects (with the right sign in 50 of the 51 of 0.3 eV or more), 0.33 eV (12.1%) in 16 shifts between layers (with the right sign in 16 of the 16 of 0.3 eV or more) and 0.42 eV (42% of a typical shift of 1 eV) in 38 lines counted from another element's or from a metal's Fermi level. Our marks are 25% with nine right signs in ten for each of the first two groups, and 0.5 eV for the third. By those, the first misses. Without GeO₂'s values, whose miss led us to change Ge's PAW file, the first group was 0.29 eV (26.6%) off, and the first misses. 49 more measured values have no calculated one. A measured peak's assignment to a bonding is itself often inferred, and some were measured on another shell, as Ga's and Ge's 3d. Of the shifts in the first two groups, O's 12 were 0.50 eV (32.1%) off; W's 3 were 0.08 eV (22%) off, too small. As a test of the frozen core, HSE06's shifts between gas molecules were set against all-electron ΔSCF in PySCF: O 1s was, on average over 15 shifts, 0.02 eV (1%) off; W 4f was, in one shift, 0.20 eV (5%) too large. The oxide's binding energies include this model's interface dipole, and are probably too high: against 18 measurements, such stacks' barriers for electrons in our DFT code's HSE06 were 0.8 eV off on average (25%) with oxidised interfaces and 1.3 eV (42%) with stoichiometric ones, mostly too low. In r²SCAN, in two stacks on Ru, a 4 × 4 mesh of k-points lowered the metal's line by 0.12 to 0.13 eV, which can be most of a metal atom's shift, and six of the oxide's by up to 0.06 eV (6% of a shift of 1 eV). In four stacks, twice the area moved eight of the oxide's lines by −0.07 to +0.12 eV. It raised most those whose hole draws part of an electron into the oxide, as happens where the barrier is low. ", "conventions": "A shift is positive where the binding energy is higher, and counts from a layer's mean line in the clean stack: O 1s from that of the orthorhombic Hf₀.₅Zr₀.₅O₂ and W 4f from that of the electrode. A mean line is that of the layer's regular inner atoms, with their mean initial state and the mean screening of up to three of them. In the oxide they are those 3 to 5.5 Å from the metal, which screens them more than it would a thick film, and so unevenly that this zero is uncertain by a few tenths of an eV. A shift's initial-state part is that of the core's Kohn–Sham level in the ground state, and its final-state part is the rest, which comes from how the hole is screened. Each binding energy is calculated as a difference from the same line in a gas, and put on an absolute scale by the measured O 1s at 539.9 eV in H₂O (as given in Huang, J. Chem. Theory Comput., 20, 7990, 2024) and W 4f₇/₂ at 37.92 eV in W(CO)₆ (as given in Chen, Lawrence Berkeley Laboratory preprint LBL-11443, 1980). A shift uses no measured value. Bader charges are our DFT code's, in r²SCAN, without the hole. Atoms keep their numbers in the clean stack. A depth counts from the plane that divides two layers, which an interface's own atoms can lie on either side of. Added atoms follow the last. A change is an atom's binding energy with the defect, less its own in the clean stack. Places in Å count from the defect's centre, with z across the layers.", "mean_lines_of_the_clean_stack": [{"line": "W 4f", "layer": "electrode", "inner_atoms": 26, "of_which_a_hole_counts_in_the_mean": 1, "shift_eV": "the zero", "W 4f₇/₂ binding energy from the Fermi level, eV": {"r²SCAN": 30.98, "LAK": 31.03, "PBEsol": 31.05}, "standard_deviation_of_their_initial_state_shifts_in_PBEsol_eV": 0.02}, {"line": "O 1s", "layer": "orthorhombic Hf₀.₅Zr₀.₅O₂", "inner_atoms": 40, "of_which_a_hole_counts_in_the_mean": 3, "shift_eV": "the zero", "O 1s binding energy from the Fermi level, eV": {"r²SCAN": 530.7, "LAK": 530.65, "PBEsol": 530.83}, "standard_deviation_of_their_initial_state_shifts_in_PBEsol_eV": 0.27, "part of the line that is screening by the other layers, in the continuum model, eV": -0.27}], "the_same_atoms_in_the_clean_stack": [{"atom": "W47", "place": "3.1 Å into the electrode from the electrode's outer plane at interface 1", "bonds_angstrom": {"W32": 2.712, "W31": 2.728, "W36": 2.735, "W35": 2.752, "W61": 2.769, "W57": 2.793, "W62": 2.795, "W58": 2.824, "W73": 3.079, "W48": 3.135, "W46": 3.139, "W21": 3.143, "W51": 3.26, "W43": 3.262}, "bader_charge": -0.01, "W 4f shift, eV": {"r²SCAN": 0.01, "LAK": 0.02, "PBEsol": 0.0}, "parts_of_PBEsol's_shift_eV": {"initial_state": 0.0, "final_state": 0.0}, "W 4f₇/₂ binding energy from the Fermi level, eV": {"r²SCAN": 30.99, "LAK": 31.05, "PBEsol": 31.05}}, {"atom": "W48", "place": "3.1 Å into the electrode from the electrode's outer plane at interface 1", "bonds_angstrom": {"W62": 2.711, "W32": 2.72, "W27": 2.73, "W39": 2.747, "W65": 2.749, "W36": 2.75, "W53": 2.779, "W58": 2.798, "W40": 3.13, "W47": 3.135, "W22": 3.137, "W74": 3.214, "W41": 3.252, "W52": 3.261}, "bader_charge": 0.0, "W 4f shift, eV": {"r²SCAN": 0.03, "LAK": 0.03, "PBEsol": 0.04}, "parts_of_PBEsol's_shift_eV": {"initial_state": 0.02, "final_state": 0.02}, "W 4f₇/₂ binding energy from the Fermi level, eV": {"r²SCAN": 31.02, "LAK": 31.07, "PBEsol": 31.09}}], "with_the_defect": [{"place": "3.0 Å into the electrode from the electrode's outer plane at interface 1", "new_bonds_angstrom": {"W6–O258": 2.58, "W10–O269": 2.01, "W36–O275": 1.98, "W41–O275": 2.52, "W47–O275": 2.09, "W48–O275": 2.16, "W51–O275": 2.47, "W62–O275": 1.96}, "broken_bonds_angstrom": {"W36–W62": 3.89}, "atoms_with_a_hole": [{"atom": "O275", "which": "added", "place": "3.0 Å into the electrode from the electrode's outer plane at interface 1", "bonds_angstrom": {"W62": 1.96, "W36": 1.984, "W47": 2.093, "W48": 2.162, "W51": 2.466, "W41": 2.524}, "bader_charge": -1.31, "O 1s shift, eV": {"r²SCAN": 1.68, "LAK": 1.55, "PBEsol": 1.82}, "parts_of_PBEsol's_shift_eV": {"initial_state": 2.79, "final_state": -0.97}, "O 1s binding energy from the Fermi level, eV": {"r²SCAN": 532.38, "LAK": 532.2, "PBEsol": 532.65}}, {"atom": "W47", "which": "bonded to the added O", "place": "3.1 Å into the electrode from the electrode's outer plane at interface 1", "bonds_angstrom": {"O275": 2.093, "W31": 2.727, "W32": 2.744, "W57": 2.759, "W61": 2.783, "W35": 2.786, "W58": 2.827, "W73": 3.087, "W46": 3.115, "W21": 3.166, "W43": 3.227}, "bader_charge": 0.24, "W 4f shift, eV": {"r²SCAN": 0.32, "LAK": 0.35, "PBEsol": 0.29}, "parts_of_PBEsol's_shift_eV": {"initial_state": 0.38, "final_state": -0.09}, "W 4f₇/₂ binding energy from the Fermi level, eV": {"r²SCAN": 31.31, "LAK": 31.39, "PBEsol": 31.34}, "change_eV": {"r²SCAN": 0.31, "LAK": 0.34, "PBEsol": 0.28}, "parts_of_PBEsol's_change_eV": {"initial_state": 0.38, "final_state": -0.1}}, {"atom": "W48", "which": "bonded to the added O", "place": "3.1 Å into the electrode from the electrode's outer plane at interface 1", "bonds_angstrom": {"O275": 2.162, "W65": 2.725, "W39": 2.736, "W32": 2.736, "W27": 2.758, "W58": 2.815, "W53": 2.819, "W40": 3.12, "W22": 3.176, "W52": 3.233, "W74": 3.278}, "bader_charge": 0.19, "W 4f shift, eV": {"r²SCAN": 0.38, "LAK": 0.4, "PBEsol": 0.34}, "parts_of_PBEsol's_shift_eV": {"initial_state": 0.41, "final_state": -0.07}, "W 4f₇/₂ binding energy from the Fermi level, eV": {"r²SCAN": 31.36, "LAK": 31.44, "PBEsol": 31.39}, "change_eV": {"r²SCAN": 0.34, "LAK": 0.37, "PBEsol": 0.3}, "parts_of_PBEsol's_change_eV": {"initial_state": 0.39, "final_state": -0.09}}], "near_atoms_angstrom": {"O275": [0.0, 0.0, 0.0], "W62": [-0.37, 0.01, 1.92], "W36": [-0.22, -0.25, -1.96], "W47": [2.07, 0.3, -0.1], "W48": [-0.53, 2.09, -0.11], "W51": [0.2, -2.45, -0.17], "W41": [-2.44, -0.64, -0.11], "W32": [1.67, 2.51, -1.69], "W58": [1.72, 2.59, 1.52], "W61": [2.47, -1.97, 1.46], "W35": [2.4, -1.97, -1.69], "W53": [-2.79, 1.65, 1.5], "W27": [-2.74, 1.62, -1.69], "W73": [2.03, 0.23, 2.98], "W77": [0.28, -2.33, 2.91], "W55": [-1.96, -2.83, 1.47], "W21": [2.04, 0.23, -3.27]}, "PBEsol's initial-state changes of the near atoms' lines, with no hole, eV": {"W62 4f": 0.22, "W36 4f": 0.25, "W47 4f": 0.38, "W48 4f": 0.39, "W51 4f": 0.23, "W41 4f": 0.21, "W32 4f": 0.07, "W58 4f": 0.04, "W61 4f": -0.01, "W35 4f": 0.03, "W53 4f": 0.02, "W27 4f": 0.05, "W73 4f": -0.01, "W77 4f": -0.08, "W55 4f": 0.02, "W21 4f": 0.02}}], "agreement_of_the_functionals_on_the_changes": {"margin": 0.1, "all methods": {"on_each_atom's_sign": {"agree": 2, "disagree": 0}, "on_each_pair's_order": {"agree": 0, "disagree": 0, "too_close_to_tell": 1}}, "LAK against r²SCAN": {"on_each_atom's_sign": {"agree": 2, "disagree": 0}, "on_each_pair's_order": {"agree": 0, "disagree": 0, "too_close_to_tell": 1}, "mean_difference": 0.03, "mean_absolute_difference_as_percent_of_the_mean_size": 9.2, "mean_absolute_difference_in_changes_between_atoms_as_percent_of_their_mean_size": null}, "PBEsol against r²SCAN": {"on_each_atom's_sign": {"agree": 2, "disagree": 0}, "on_each_pair's_order": {"agree": 0, "disagree": 0, "too_close_to_tell": 1}, "mean_difference": -0.035, "mean_absolute_difference_as_percent_of_the_mean_size": 10.8, "mean_absolute_difference_in_changes_between_atoms_as_percent_of_their_mean_size": null}}, "median minutes for one hole on 32 CPUs, with each functional starting from the last one's orbitals": {"PBEsol": 18.2, "r²SCAN": 11.5, "LAK": 16.6}, "run_times": ["single points of the ground state in VASP, in PBEsol, then r²SCAN, then LAK, 2 runs (274 to 275 atoms): 2,152 to 2,642 s each on 32 vCPUs (AMD EPYC, Intel Xeon).", "single points with a core hole in VASP, in PBEsol, then r²SCAN, then LAK, 9 runs (274 to 275 atoms): 1,632 to 5,772 s each on 32 vCPUs (AMD EPYC, Intel Xeon)."]}